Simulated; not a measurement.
{"material": "amorphous In₆₄Zn₃₆ oxide", "family": "amorphous oxide semiconductors", "design": {"base": "In", "second": "Zn", "second_percent": 36, "third": null, "third_percent": 0, "fourth": null, "fourth_percent": 0}, "nominal_atomic_percent": {"In": 27.59, "O": 56.9, "Zn": 15.52}, "method": "One cell of this glass, which learned potentials quenched from the melt and DFT then relaxed. One cell's values scatter about the glass's. Springs kept the hot anions from pairing. So fast a quench leaves more disorder than a real glass has, and the composition may really crystallise or unmix. VASP then calculated the cells in r²SCAN+rVV10 at one k-point, without spin. A cell counts as relaxed if no force is over 0.15 eV/Å. A learned potential proposes how the ions follow a strain or a field, and directions in which it slides are pinned. That can leave one cell's modulus a fifth too high. The moduli are Voigt's averages, an upper bound. Neighbours are counted within 1.32 times the cation's usual distance to its three nearest anions, and their means are over the cations. The mean bond length averages each kind of bond's median. The formation energy is from the elements' crystals and molecules, whose runs had their own cutoff and k-meshes, with no correction. The electrons' responses are plain r²SCAN's. The spectrum is of independent electrons on a finer mesh, with the empty bands raised by HSE06's shift. Tauc's line is fitted where α is 30,000 to 200,000 per cm, and no gap is given where it ends well below the cells' lowest transitions. The index is at 633 nm, from ε∞ in a finite field, with that spectrum's dispersion.", "check_against_measurements": {"summary": "Against measurements on dense films and bulk glasses of oxides and oxynitrides, this method's mean error, and its root-mean-square error in a change, were: density 1% low and 5% (45 cases); Young's modulus 18% low and 21% (29 cases); index 1% high and 3% (34 cases); dielectric constant κ 3% low and 37% (76 cases); Tauc gap 13% low and 23% (31 cases, and 1 with no value). Over amorphous materials of all sorts, they were 1% high and 2% for 50 bond lengths, and 1% high and 13% for 53 coordination numbers. No formation energy or thermal conductivity was compared.", "properties": {"density": {"bar": "met", "least_change_taken_as_resolved": "12%"}, "Young's modulus": {"bar": "missed, with an error in a change of 21% (23% among films), against a bar of 11% and 64% for predicting no change", "least_change_taken_as_resolved": "26%"}, "refractive index": {"bar": "missed, with an error in a change of 4.1% among films, against a bar of 3.5% and 19% for predicting no change", "least_change_taken_as_resolved": "7%"}, "dielectric constant κ": {"bar": "missed, with an error in a change of 37% (45% among films), against a bar of 15% and 90% for predicting no change", "least_change_taken_as_resolved": "57%"}, "mean bond length": {"bar": "missed, with an error in a change of 2.7% among films, against a bar of 2% and 22% for predicting no change", "least_change_taken_as_resolved": "4%"}, "mean coordination number": {"bar": "missed, with an error in a change of 13% (15% among films), against a bar of 10% and 69% for predicting no change", "least_change_taken_as_resolved": "17%"}}}, "atoms_in_the_cell": {"In": 28, "O": 58, "Zn": 16}, "density_g_per_cm3": 6.563, "youngs_modulus_gpa": 109.314, "mean_coordination": 5.114, "mean_bond_length_angstrom": 2.115, "formation_energy_ev_per_atom": -1.695, "bulk_modulus_gpa": 104.49, "shear_modulus_gpa": 41.231, "failures": [], "structure_from_the_learned_potential": {"cubic_cell_side_angstrom": 11.026, "positions_angstrom": {"In": [[4.561, 0.737, 4.1], [2.136, 5.84, 2.301], [9.888, 10.222, 5.019], [6.794, 3.933, 4.79], [3.013, 3.179, 5.353], [4.523, 1.095, 8.608], [0.183, 8.37, 7.804], [4.598, 6.674, 10.85], [10.158, 0.874, 8.165], [3.386, 3.395, 0.039], [1.193, 7.946, 4.648], [1.877, 10.878, 6.299], [6.621, 6.553, 7.54], [1.561, 2.794, 8.465], [9.642, 9.492, 10.773], [7.205, 3.252, 8.423], [2.204, 8.589, 10.251], [0.95, 5.521, 10.25], [6.344, 3.686, 0.521], [4.026, 0.472, 0.812], [6.544, 8.829, 5.464], [8.63, 6.589, 10.241], [6.665, 9.534, 1.759], [4.328, 4.476, 8.027], [9.015, 4.749, 1.777], [8.54, 1.655, 2.725], [9.39, 6.463, 4.956], [1.083, 0.436, 0.02]], "O": [[0.062, 6.821, 6.219], [6.435, 1.392, 7.866], [0.348, 4.542, 8.146], [2.876, 1.477, 10.161], [8.178, 5.288, 8.534], [5.551, 5.427, 3.827], [8.766, 10.894, 9.368], [0.087, 1.907, 9.822], [3.448, 2.632, 7.404], [5.51, 0.057, 10.339], [9.399, 8.111, 8.879], [7.63, 1.965, 4.763], [10.096, 7.596, 0.51], [7.813, 7.216, 6.015], [10.102, 1.094, 4.106], [10.119, 2.927, 1.832], [7.401, 3.466, 2.437], [10.022, 4.954, 10.849], [6.155, 4.404, 6.828], [5.257, 3.177, 9.666], [4.961, 7.548, 6.258], [9.064, 2.53, 7.443], [9.001, 4.412, 5.434], [5.471, 10.63, 5.499], [5.362, 5.923, 9.092], [4.706, 2.372, 1.416], [4.768, 10.457, 2.5], [5.234, 7.833, 1.434], [0.763, 1.6, 6.982], [3.388, 10.611, 7.767], [1.034, 10.068, 4.387], [4.537, 4.923, 1.038], [8.573, 6.276, 3.013], [1.408, 7.056, 8.878], [7.925, 2.67, 10.432], [0.41, 6.443, 3.245], [2.433, 6.833, 0.423], [2.676, 1.188, 4.834], [3.045, 7.391, 3.572], [9.989, 8.394, 4.135], [6.515, 8.692, 8.031], [2.662, 9.851, 0.846], [6.961, 8.479, 3.463], [2.044, 8.644, 6.536], [0.613, 9.835, 9.687], [10.559, 10.723, 1.257], [7.564, 0.377, 1.453], [4.927, 2.79, 4.418], [7.51, 8.809, 10.966], [3.089, 5.169, 6.251], [1.859, 1.301, 1.822], [8.136, 10.224, 6.147], [10.745, 10.221, 6.96], [2.643, 4.426, 9.39], [4.129, 8.371, 9.526], [1.6, 4.263, 0.876], [7.339, 5.62, 0.606], [2.481, 4.008, 3.427]], "Zn": [[9.844, 2.981, 10.773], [1.487, 5.827, 7.17], [0.683, 0.157, 2.881], [1.064, 2.998, 2.282], [4.198, 6.393, 4.943], [7.379, 0.75, 10.512], [3.925, 8.743, 7.452], [9.617, 4.531, 7.404], [10.035, 7.617, 2.37], [5.923, 9.225, 9.766], [9.445, 2.441, 5.484], [6.575, 6.688, 2.645], [4.486, 3.921, 2.833], [6.916, 0.762, 6.154], [3.664, 8.734, 2.244], [8.251, 9.458, 7.987]]}}, "structure_relaxed_by_dft": {"cubic_cell_side_angstrom": 10.95, "positions_angstrom": {"In": [[4.557, 0.745, 4.077], [2.122, 5.778, 2.277], [9.825, 10.169, 4.952], [6.772, 3.885, 4.743], [2.943, 3.133, 5.326], [4.49, 1.069, 8.561], [0.161, 8.308, 7.733], [4.544, 6.616, 10.773], [10.083, 0.874, 8.082], [3.34, 3.37, 0.052], [1.197, 7.861, 4.618], [1.879, 10.798, 6.238], [6.586, 6.506, 7.474], [1.553, 2.784, 8.403], [9.573, 9.447, 10.702], [7.165, 3.245, 8.379], [2.16, 8.541, 10.177], [0.904, 5.504, 10.186], [6.288, 3.665, 0.54], [3.97, 0.472, 0.837], [6.493, 8.777, 5.423], [8.53, 6.576, 10.189], [6.601, 9.455, 1.725], [4.303, 4.444, 7.961], [8.96, 4.716, 1.777], [8.499, 1.608, 2.694], [9.332, 6.418, 4.884], [1.063, 0.449, 0.014]], "O": [[0.044, 6.749, 6.179], [6.416, 1.356, 7.874], [0.345, 4.523, 8.11], [2.845, 1.472, 10.073], [8.12, 5.267, 8.487], [5.534, 5.379, 3.795], [8.701, 10.828, 9.299], [0.081, 1.898, 9.733], [3.434, 2.593, 7.353], [5.451, 0.031, 10.303], [9.319, 8.053, 8.804], [7.602, 1.913, 4.716], [10.108, 7.548, 0.463], [7.791, 7.188, 5.975], [10.1, 1.107, 4.059], [10.045, 2.89, 1.823], [7.355, 3.43, 2.437], [9.911, 4.927, 10.783], [6.13, 4.368, 6.774], [5.214, 3.156, 9.615], [4.935, 7.476, 6.21], [8.993, 2.53, 7.39], [8.952, 4.374, 5.364], [5.408, 10.562, 5.508], [5.337, 5.886, 9.029], [4.69, 2.353, 1.433], [4.73, 10.372, 2.5], [5.184, 7.794, 1.408], [0.749, 1.643, 6.867], [3.329, 10.528, 7.743], [1.071, 9.964, 4.34], [4.448, 4.903, 1.072], [8.512, 6.263, 2.962], [1.389, 7.022, 8.819], [7.862, 2.66, 10.38], [0.382, 6.34, 3.234], [2.389, 6.799, 0.433], [2.645, 1.16, 4.755], [3.016, 7.315, 3.547], [9.936, 8.348, 4.076], [6.447, 8.646, 7.957], [2.607, 9.782, 0.856], [6.917, 8.429, 3.437], [2.04, 8.548, 6.491], [0.582, 9.802, 9.597], [10.479, 10.671, 1.275], [7.538, 0.334, 1.414], [4.89, 2.777, 4.443], [7.484, 8.672, 10.882], [3.069, 5.122, 6.199], [1.894, 1.31, 1.787], [8.093, 10.167, 6.092], [10.691, 10.165, 6.887], [2.635, 4.43, 9.327], [4.082, 8.308, 9.464], [1.549, 4.216, 0.858], [7.235, 5.599, 0.626], [2.431, 3.966, 3.419]], "Zn": [[9.774, 2.958, 10.699], [1.503, 5.803, 7.132], [0.754, 0.155, 2.868], [1.032, 2.969, 2.296], [4.184, 6.326, 4.9], [7.3, 0.757, 10.401], [3.903, 8.661, 7.408], [9.556, 4.54, 7.339], [10.0, 7.579, 2.317], [5.874, 9.142, 9.702], [9.442, 2.423, 5.441], [6.524, 6.631, 2.582], [4.452, 3.881, 2.843], [6.876, 0.775, 6.139], [3.611, 8.667, 2.243], [8.186, 9.403, 7.919]]}}, "run_times": ["melt and quench on the learned potential PET-MAD-S 1.6 (with VASP's single points, to correct its pressure), 6 runs (100 to 102 atoms): 2,543 to 3,828 s each on 16 vCPUs (AMD EPYC, Intel Xeon).", "r²SCAN+rVV10 relaxation in VASP, 6 runs (100 to 102 atoms): 654 to 4,141 s each on 16 vCPUs (AMD EPYC, Intel Xeon).", "r²SCAN response to a field in VASP, 4 runs (100 to 102 atoms): 1,736 to 3,946 s each on 16 vCPUs (AMD EPYC, Intel Xeon).", "r²SCAN+rVV10 force constants in VASP, 4 runs (100 to 102 atoms): 1,388 to 2,053 s each on 16 vCPUs (AMD EPYC).", "r²SCAN+rVV10 elastic constants in VASP, 6 runs (100 to 102 atoms): 2,663 to 3,587 s each on 16 vCPUs (AMD EPYC).", "HSE06 levels in VASP, 4 runs (100 to 102 atoms): 270 to 441 s each on 16 vCPUs (AMD EPYC, Intel Xeon).", "r²SCAN optical spectrum in VASP, 4 runs (100 to 102 atoms): 1,552 to 2,256 s each on 16 vCPUs (AMD EPYC, Intel Xeon)."]}